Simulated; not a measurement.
{"series": "Core levels after adsorption of HNMe2 on amorphous SiO₂", "what_changes": "how the surface is ended", "about": "These values are gathered from the members' own records, and the series may have further members that aren't given here. A pair of members is compared in the methods that have both. The methods disagree on it if two put it in opposite orders, each by more than any stated margin, and it's otherwise too close to tell if one is within that margin. Signs are counted likewise. A percentage is null where the mean size is within the margin. Agreement between methods doesn't show that they're right.", "quantities": [{"quantity": "N 1s binding energy from the clean face's vacuum level, in eV", "methods_and_checks": ["Plane-wave PAW DFT in VASP 6.6.1, as the difference of total energies with and without a core hole, corrected on a surface for the hole's periodic images. Each functional takes the same structure, which r²SCAN+rVV10 in our DFT code relaxed, mostly from a learned potential's proposal. Each element's binding energies are tied to one measured line, so the functionals' agreement on their size shows little, and it's their changes between members that test them. The runs have a frozen core, and on our test molecules r²SCAN's 2p shifts of Al, Si, P and S were on average 6 to 7% larger than all-electron PySCF's, by up to 0.6 eV, and some metals' were off by as large a share or more. A small shift whose initial- and final-state parts nearly cancel can be off by a larger one. A member with unlike atoms of an element gives the sort that its note names. Unless the quantity names an element, that atom can be of another element from one member to the next, as the one that binds comes first. Outside metals each face has its own zero, its vacuum level, so a change of binding energy between faces includes that of their potentials, and spectra wouldn't show it as it stands. Members can differ in their site and coverage, and their own records have the known errors."], "members": [{"member": "amorphous SiO₂ with 4.1 F per nm²", "note": "1s of N in HNMe2, bonded to H and 2 C, and to Si of the surface; its sort is unchecked against measurements", "r²SCAN": 406.94, "HSE06": 407.03, "PBEsol": 407.01}, {"member": "amorphous SiO₂ with 4.1 OH per nm²", "note": "1s of N in HNMe2 (which has no bond to the surface), bonded to H and 2 C; its sort is unchecked against measurements", "r²SCAN": 405.87, "HSE06": 405.92, "PBEsol": 405.94}, {"member": "dried amorphous SiO₂, with strained, exposed Si and 1.4 free OH per nm²", "note": "1s of N in HNMe2, bonded to H and 2 C, and to Si of the surface; its sort is unchecked against measurements", "r²SCAN": 407.46, "HSE06": 407.55, "PBEsol": 407.5}], "agreement": {"margin": 0.1, "all methods": {"on_each_member's_sign": {"agree": 3, "disagree": 0}, "on_each_pair's_order": {"agree": 3, "disagree": 0}}, "HSE06 against r²SCAN": {"on_each_member's_sign": {"agree": 3, "disagree": 0}, "on_each_pair's_order": {"agree": 3, "disagree": 0}, "mean_difference": 0.0767, "mean_absolute_difference_as_percent_of_the_mean_size": 0.0, "mean_absolute_difference_in_changes_between_members_as_percent_of_their_mean_size": 2.5}, "PBEsol against r²SCAN": {"on_each_member's_sign": {"agree": 3, "disagree": 0}, "on_each_pair's_order": {"agree": 3, "disagree": 0}, "mean_difference": 0.06, "mean_absolute_difference_as_percent_of_the_mean_size": 0.0, "mean_absolute_difference_in_changes_between_members_as_percent_of_their_mean_size": 1.9}}}, {"quantity": "shift from free HNMe2's N bonded to H and 2 C, in eV", "methods_and_checks": ["Plane-wave PAW DFT in VASP 6.6.1, as the difference of total energies with and without a core hole, corrected on a surface for the hole's periodic images. Each functional takes the same structure, which r²SCAN+rVV10 in our DFT code relaxed, mostly from a learned potential's proposal. Each element's binding energies are tied to one measured line, so the functionals' agreement on their size shows little, and it's their changes between members that test them. The runs have a frozen core, and on our test molecules r²SCAN's 2p shifts of Al, Si, P and S were on average 6 to 7% larger than all-electron PySCF's, by up to 0.6 eV, and some metals' were off by as large a share or more. A small shift whose initial- and final-state parts nearly cancel can be off by a larger one. A member with unlike atoms of an element gives the sort that its note names. Unless the quantity names an element, that atom can be of another element from one member to the next, as the one that binds comes first. Outside metals each face has its own zero, its vacuum level, so a change of binding energy between faces includes that of their potentials, and spectra wouldn't show it as it stands. Members can differ in their site and coverage, and their own records have the known errors."], "members": [{"member": "amorphous SiO₂ with 4.1 F per nm²", "note": "1s of N in HNMe2, bonded to H and 2 C, and to Si of the surface; counted from free HNMe2's N bonded to H and 2 C; its sort is unchecked against measurements", "r²SCAN": 2.08, "HSE06": 2.15, "PBEsol": 2.04}, {"member": "amorphous SiO₂ with 4.1 OH per nm²", "note": "1s of N in HNMe2 (which has no bond to the surface), bonded to H and 2 C; counted from free HNMe2's N bonded to H and 2 C; its sort is unchecked against measurements", "r²SCAN": 1.01, "HSE06": 1.04, "PBEsol": 0.98}, {"member": "dried amorphous SiO₂, with strained, exposed Si and 1.4 free OH per nm²", "note": "1s of N in HNMe2, bonded to H and 2 C, and to Si of the surface; counted from free HNMe2's N bonded to H and 2 C; its sort is unchecked against measurements", "r²SCAN": 2.6, "HSE06": 2.67, "PBEsol": 2.54}], "agreement": {"margin": 0.1, "all methods": {"on_each_member's_sign": {"agree": 3, "disagree": 0}, "on_each_pair's_order": {"agree": 3, "disagree": 0}}, "HSE06 against r²SCAN": {"on_each_member's_sign": {"agree": 3, "disagree": 0}, "on_each_pair's_order": {"agree": 3, "disagree": 0}, "mean_difference": 0.0567, "mean_absolute_difference_as_percent_of_the_mean_size": 3.0, "mean_absolute_difference_in_changes_between_members_as_percent_of_their_mean_size": 2.5}, "PBEsol against r²SCAN": {"on_each_member's_sign": {"agree": 3, "disagree": 0}, "on_each_pair's_order": {"agree": 3, "disagree": 0}, "mean_difference": -0.0433, "mean_absolute_difference_as_percent_of_the_mean_size": 2.3, "mean_absolute_difference_in_changes_between_members_as_percent_of_their_mean_size": 1.9}}}, {"quantity": "C 1s binding energy from the clean face's vacuum level, in eV", "methods_and_checks": ["Plane-wave PAW DFT in VASP 6.6.1, as the difference of total energies with and without a core hole, corrected on a surface for the hole's periodic images. Each functional takes the same structure, which r²SCAN+rVV10 in our DFT code relaxed, mostly from a learned potential's proposal. Each element's binding energies are tied to one measured line, so the functionals' agreement on their size shows little, and it's their changes between members that test them. The runs have a frozen core, and on our test molecules r²SCAN's 2p shifts of Al, Si, P and S were on average 6 to 7% larger than all-electron PySCF's, by up to 0.6 eV, and some metals' were off by as large a share or more. A small shift whose initial- and final-state parts nearly cancel can be off by a larger one. A member with unlike atoms of an element gives the sort that its note names. Unless the quantity names an element, that atom can be of another element from one member to the next, as the one that binds comes first. Outside metals each face has its own zero, its vacuum level, so a change of binding energy between faces includes that of their potentials, and spectra wouldn't show it as it stands. Members can differ in their site and coverage, and their own records have the known errors."], "members": [{"member": "amorphous SiO₂ with 4.1 F per nm²", "note": "1s of C in HNMe2, bonded to 3 H and N; its sort is unchecked against measurements", "r²SCAN": 292.33, "HSE06": 292.38, "PBEsol": 292.28}, {"member": "amorphous SiO₂ with 4.1 OH per nm²", "note": "1s of C in HNMe2 (which has no bond to the surface), bonded to 3 H and N; its sort is unchecked against measurements", "r²SCAN": 291.45, "HSE06": 291.47, "PBEsol": 291.39}, {"member": "dried amorphous SiO₂, with strained, exposed Si and 1.4 free OH per nm²", "note": "1s of C in HNMe2, bonded to 3 H and N; its sort is unchecked against measurements", "r²SCAN": 292.54, "HSE06": 292.59, "PBEsol": 292.47}], "agreement": {"margin": 0.1, "all methods": {"on_each_member's_sign": {"agree": 3, "disagree": 0}, "on_each_pair's_order": {"agree": 3, "disagree": 0}}, "HSE06 against r²SCAN": {"on_each_member's_sign": {"agree": 3, "disagree": 0}, "on_each_pair's_order": {"agree": 3, "disagree": 0}, "mean_difference": 0.04, "mean_absolute_difference_as_percent_of_the_mean_size": 0.0, "mean_absolute_difference_in_changes_between_members_as_percent_of_their_mean_size": 2.8}, "PBEsol against r²SCAN": {"on_each_member's_sign": {"agree": 3, "disagree": 0}, "on_each_pair's_order": {"agree": 3, "disagree": 0}, "mean_difference": -0.06, "mean_absolute_difference_as_percent_of_the_mean_size": 0.0, "mean_absolute_difference_in_changes_between_members_as_percent_of_their_mean_size": 1.8}}}, {"quantity": "shift from free HNMe2's C bonded to 3 H and N, in eV", "methods_and_checks": ["Plane-wave PAW DFT in VASP 6.6.1, as the difference of total energies with and without a core hole, corrected on a surface for the hole's periodic images. Each functional takes the same structure, which r²SCAN+rVV10 in our DFT code relaxed, mostly from a learned potential's proposal. Each element's binding energies are tied to one measured line, so the functionals' agreement on their size shows little, and it's their changes between members that test them. The runs have a frozen core, and on our test molecules r²SCAN's 2p shifts of Al, Si, P and S were on average 6 to 7% larger than all-electron PySCF's, by up to 0.6 eV, and some metals' were off by as large a share or more. A small shift whose initial- and final-state parts nearly cancel can be off by a larger one. A member with unlike atoms of an element gives the sort that its note names. Unless the quantity names an element, that atom can be of another element from one member to the next, as the one that binds comes first. Outside metals each face has its own zero, its vacuum level, so a change of binding energy between faces includes that of their potentials, and spectra wouldn't show it as it stands. Members can differ in their site and coverage, and their own records have the known errors."], "members": [{"member": "amorphous SiO₂ with 4.1 F per nm²", "note": "1s of C in HNMe2, bonded to 3 H and N; counted from free HNMe2's C bonded to 3 H and N; its sort is unchecked against measurements", "r²SCAN": 0.93, "HSE06": 0.96, "PBEsol": 0.87}, {"member": "amorphous SiO₂ with 4.1 OH per nm²", "note": "1s of C in HNMe2 (which has no bond to the surface), bonded to 3 H and N; counted from free HNMe2's C bonded to 3 H and N; its sort is unchecked against measurements", "r²SCAN": 0.05, "HSE06": 0.06, "PBEsol": -0.01}, {"member": "dried amorphous SiO₂, with strained, exposed Si and 1.4 free OH per nm²", "note": "1s of C in HNMe2, bonded to 3 H and N; counted from free HNMe2's C bonded to 3 H and N; its sort is unchecked against measurements", "r²SCAN": 1.14, "HSE06": 1.17, "PBEsol": 1.06}], "agreement": {"margin": 0.1, "all methods": {"on_each_member's_sign": {"agree": 2, "disagree": 0, "too_close_to_tell": 1}, "on_each_pair's_order": {"agree": 3, "disagree": 0}}, "HSE06 against r²SCAN": {"on_each_member's_sign": {"agree": 2, "disagree": 0, "too_close_to_tell": 1}, "on_each_pair's_order": {"agree": 3, "disagree": 0}, "mean_difference": 0.0233, "mean_absolute_difference_as_percent_of_the_mean_size": 3.3, "mean_absolute_difference_in_changes_between_members_as_percent_of_their_mean_size": 1.8}, "PBEsol against r²SCAN": {"on_each_member's_sign": {"agree": 2, "disagree": 0, "too_close_to_tell": 1}, "on_each_pair's_order": {"agree": 3, "disagree": 0}, "mean_difference": -0.0667, "mean_absolute_difference_as_percent_of_the_mean_size": 9.4, "mean_absolute_difference_in_changes_between_members_as_percent_of_their_mean_size": 1.8}}}, {"quantity": "shift from the substrate's own line, of a surface atom that the species has changed, in eV", "methods_and_checks": ["Plane-wave PAW DFT in VASP 6.6.1, as the difference of total energies with and without a core hole, corrected on a surface for the hole's periodic images. Each functional takes the same structure, which r²SCAN+rVV10 in our DFT code relaxed, mostly from a learned potential's proposal. Each element's binding energies are tied to one measured line, so the functionals' agreement on their size shows little, and it's their changes between members that test them. The runs have a frozen core, and on our test molecules r²SCAN's 2p shifts of Al, Si, P and S were on average 6 to 7% larger than all-electron PySCF's, by up to 0.6 eV, and some metals' were off by as large a share or more. A small shift whose initial- and final-state parts nearly cancel can be off by a larger one. A member with unlike atoms of an element gives the sort that its note names. Unless the quantity names an element, that atom can be of another element from one member to the next, as the one that binds comes first. Outside metals each face has its own zero, its vacuum level, so a change of binding energy between faces includes that of their potentials, and spectra wouldn't show it as it stands. Members can differ in their site and coverage, and their own records have the known errors."], "members": [{"member": "amorphous SiO₂ with 4.1 F per nm²", "note": "2p3/2 of surface Si bonded to 4 O, and to N of the species; its sort is unchecked against measurements", "r²SCAN": -0.04, "HSE06": -0.03, "PBEsol": -0.04}, {"member": "dried amorphous SiO₂, with strained, exposed Si and 1.4 free OH per nm²", "note": "2p3/2 of surface Si bonded to 4 O, and to N of the species; its sort is unchecked against measurements", "r²SCAN": 0.35, "HSE06": 0.39, "PBEsol": 0.33}], "agreement": {"margin": 0.1, "all methods": {"on_each_member's_sign": {"agree": 1, "disagree": 0, "too_close_to_tell": 1}, "on_each_pair's_order": {"agree": 1, "disagree": 0}}, "HSE06 against r²SCAN": {"on_each_member's_sign": {"agree": 1, "disagree": 0, "too_close_to_tell": 1}, "on_each_pair's_order": {"agree": 1, "disagree": 0}, "mean_difference": 0.025, "mean_absolute_difference_as_percent_of_the_mean_size": 12.8, "mean_absolute_difference_in_changes_between_members_as_percent_of_their_mean_size": 7.7}, "PBEsol against r²SCAN": {"on_each_member's_sign": {"agree": 1, "disagree": 0, "too_close_to_tell": 1}, "on_each_pair's_order": {"agree": 1, "disagree": 0}, "mean_difference": -0.01, "mean_absolute_difference_as_percent_of_the_mean_size": 5.1, "mean_absolute_difference_in_changes_between_members_as_percent_of_their_mean_size": 5.1}}}]}